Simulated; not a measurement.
{"formula": "ZrMo2O8", "space_group": "P-31c", "property": "effective masses", "method": {"name": "r²SCAN+rVV10 without spin–orbit coupling or phonons, as the bare bands' conductivity masses, averaged over each edge's carriers at 300 K", "program": "The DFT code and BoltzTraP2 26.3.1", "known_error": "We have no test on bands as narrow as its holes', whose masses depend strongly on the functional, and whose real carriers often hop as small polarons, while in our tests the electrons' masses of 12 semiconductors were 8% off HSE06's."}, "notes": ["A carrier's mass is the harmonic mean over directions.", "The distance to the next band is the least at one k-point, among the states within 0.1 eV of the edge.", "Coordinates of k are in the reciprocal axes of the conventional cell.", "The remaining notes are on the crystal's structure and ground state.", "A real form can lie above another if it is made at high pressure or temperature. DFT can also misrank two forms, as r²SCAN puts rutile above anatase, and hcp Co above bcc.", "In a wide-gap oxide of Ti, V, Nb, Ta, Mo or W, the gap in r²SCAN+rVV10 is typically 0 to 15% below the measured edge of absorption, by our tests."], "caution": "The crystal's structure or ground state is in some doubt; see the notes after the results.", "values": {"electron_mass_mₑ": 1.0, "electron_masses_by_direction_mₑ": {"in the ab plane": 0.72, "along c": 5.9}, "electron_density_of_states_mass_mₑ": 2.0, "effective_density_of_conduction_states_at_300_K_per_cm3": 7.3e+19, "conduction_bottom_at": "Γ", "distance_to_the_next_conduction_band_eV": 0.0, "hole_mass_mₑ": 7.2, "hole_masses_by_direction_mₑ": {"in the ab plane": 5.8, "along c": 14}, "hole_density_of_states_mass_mₑ": 12, "effective_density_of_valence_states_at_300_K_per_cm3": 1.1e+21, "valence_top_at": "near k = (0.65, −0.33, 0.12)", "distance_to_the_next_valence_band_eV": 0.0}, "structure": {"cell": {"a": 10.121, "c": 11.394}, "sites": [["Zr", "2b", 0, 0, 0], ["Zr", "4f", "1/3", "2/3", 0.03], ["Mo", "12i", 0.0168, 0.343, 0.6534], ["O", "12i", 0.0049, 0.1699, 0.1054], ["O", "12i", 0.052, 0.3647, 0.8007], ["O", "12i", 0.1623, 0.4956, 0.1314], ["O", "12i", 0.1611, 0.5001, 0.5723]], "relaxed_in": "r²SCAN+rVV10", "starting_structure": "a calculated one from the Materials Project"}, "ground_state": {"method": "r²SCAN+rVV10", "program": "dft", "energy_above_hull_meV_per_atom": 29, "magnetic_order": "none"}, "notes_on_the_results": {"notes": ["Two bands meet at the conduction bottom, to within 5 meV.", "The remaining notes are on the crystal's structure and ground state.", "The crystal lies 29 meV per atom above another structure of this formula, a measured one (COD 1540280) in space group C2/c."]}, "run_times": {"this_property": ["r²SCAN+rVV10 single point with band energies, 8 runs (66 atoms, 12 k-points): from 11 s (bands at 1 k-point) to 2.8 min (bands at 160 k-points) on 16 vCPUs (AMD EPYC), summing to 12 min.", "BoltzTraP2, band interpolation and Boltzmann transport (66 atoms, 30 bands, 136 irreducible k-points): 5 s on 4 vCPUs (AMD EPYC).", "Together these used 3.3 vCPU-hours."]}}